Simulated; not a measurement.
{"material": "amorphous Ti₀.₆Zr₀.₄O₂ on monolayer MoTe₂", "family": "amorphous insulators on monolayer channels", "design": {"channel": "MoTe2", "host": "Ti", "guest": "Zr", "share": 0.4, "nitrogen": 0}, "what": "one periodic stack of amorphous Ti₀.₆Zr₀.₄O₂ and monolayer MoTe₂, with two interfaces", "formula": "Mo12Ti28Zr19H8O98Te24", "method": "A stack is periodic, with one perfect trigonal prismatic sheet of 12 formula units between the two faces of a film of the insulator. The film was melted and quenched alone by the learned potential PET-MAD, with every mass set to 25 u, and four hydrogens on each face, which extra anions balance (two H₂O in an oxide). Restraints kept it within 21 Å, the anions apart, and each hydrogen on an anion near its face. That potential, with D3's dispersion, laid the sheet on the film and set the stack's height. Then r²SCAN+rVV10 relaxed its atoms for up to about eight steps at Γ, and r²SCAN at one other k-point lined up the sheet and the film's middle by the potentials at their atoms. The insulator's edges are medians over 6 cells of the glass alone, which PET-MAD quenched and r²SCAN relaxed. They are from PBE0 with 1/ε∞ of exact exchange, in one snapshot of PET-MAD's zero-point and 300 K vibrations. The sheet is cut from the 2H crystal, as r²SCAN+rVV10 relaxes that. Its edges are the free sheet's in HSE06, each moved as spin–orbit coupling moves r²SCAN's. The code is our DFT code, but for the crystal, the spin–orbit shifts and the glass's ε∞, which are VASP's.", "check_against_measurements": {"summary": "This method failed its check, against 20 barriers for holes by photoemission on MoS₂ and WS₂ of one or more layers. A change of insulator was 1.31 eV off (root mean square), where 0.5 was allowed and predicting no change gives 1.28. The values were 1.0 eV off, and the worst, one each of TiO₂ and ZnO, 2.5 eV. Three changes of channel on silica were 0.95 eV off, against 0.57. Six conduction edges by internal photoemission were from 0.4 eV too low to 1.4 eV too high. These figures are from before hydrogen was tethered to the anions in the melt. The channel's gap, which the barrier for electrons subtracts, is unchecked, as are the density, the permittivity and the bonds.", "properties": {}}, "caveats": ["The barriers rest on the dipoles of the film's faces, which the potential and the assumed amount of hydrogen set, and the standard errors leave that out. The potential feels no long-range field, and nothing keeps a film unpolarised. So a stack's barriers are for the film's middle, between faces whose own can differ by 2 eV. An insulator that is grown on a sheet may meet it quite differently, and its screening of the sheet's gap isn't included.", "A stack has a gap if r²SCAN gives it over 0.3 eV at its one k-point. The others are averaged in, and the mean is unsound if they are the majority.", "By our own rule, a cell is partly crystallised if its cations' strongest Bragg peak is over half a perfect crystal's. Glassy ones have 0.15 to 0.4 of it, and some lie between.", "The hybrid's gaps of these glasses can miss those of real films by about 2 eV either way. Silica's is 9.9 eV against a measured 8.9 (Afanas'ev and Stesmans, 2000).", "The quick quench leaves defects in some films, such as molecules of water, or silicon with under four anions."], "this_stack": {"electron_barrier_ev": 0.374, "hole_barrier_ev": 3.223, "r2scan_gap_at_one_k_point_ev": 1.069}, "mean_of_all_stacks": {"electron_barrier_ev": 0.27, "hole_barrier_ev": 3.325, "percent_with_a_gap": 100.0}, "partly_crystallised": false, "strongest_bragg_peak_of_the_cations": 0.216, "closest_pair_across_without_hydrogen": {"atoms": "Te–Ti", "angstrom": 3.19}, "hydrogens_on_no_anion": 0, "oxygens_with_two_or_more_hydrogens": 0, "quench_ps": 15.0, "structure_from_learned_potential": {"lattice_angstrom": [[12.271, 0.0, 0.0], [-6.135, 10.627, 0.0], [0.0, 0.0, 24.472]], "sites_fractional": [["Mo", 0.16, 0.6573, 0.0626], ["Te", 0.8256, 0.3225, 0.9873], ["Te", 0.8279, 0.3236, 0.134], ["Mo", 0.3267, 0.9909, 0.0627], ["Te", 0.9942, 0.6585, 0.9889], ["Te", 0.9913, 0.6561, 0.1355], ["Mo", 0.1599, 0.157, 0.0618], ["Te", 0.8261, 0.8245, 0.9884], ["Te", 0.825, 0.824, 0.1363], ["Mo", 0.3248, 0.4903, 0.0626], ["Te", 0.9924, 0.1555, 0.9889], ["Te", 0.9935, 0.159, 0.1343], ["Mo", 0.4932, 0.8244, 0.063], ["Te", 0.1603, 0.4917, 0.9882], ["Te", 0.1581, 0.4898, 0.1362], ["Mo", 0.4914, 0.3218, 0.0609], ["Te", 0.1594, 0.9894, 0.9891], ["Te", 0.1587, 0.9907, 0.1362], ["Mo", 0.6602, 0.6597, 0.0619], ["Te", 0.3253, 0.3243, 0.9883], ["Te", 0.3258, 0.3233, 0.1349], ["Mo", 0.8253, 0.9899, 0.0624], ["Te", 0.4908, 0.656, 0.9901], ["Te", 0.4933, 0.6573, 0.1362], ["Mo", 0.6593, 0.1576, 0.062], ["Te", 0.3268, 0.824, 0.9893], ["Te", 0.3265, 0.8242, 0.1363], ["Mo", 0.8277, 0.4896, 0.0608], ["Te", 0.4924, 0.1556, 0.9882], ["Te", 0.4933, 0.1583, 0.1359], ["Mo", 0.9915, 0.8242, 0.0626], ["Te", 0.6598, 0.491, 0.9882], ["Te", 0.6597, 0.4896, 0.1315], ["Mo", 0.9936, 0.3249, 0.0608], ["Te", 0.6591, 0.9909, 0.9891], ["Te", 0.66, 0.9915, 0.1361], ["O", 0.4666, 0.3297, 0.246], ["O", 0.8253, 0.0115, 0.8132], ["O", 0.5953, 0.659, 0.6973], ["Zr", 0.6214, 0.9248, 0.8225], ["O", 0.9594, 0.248, 0.5657], ["O", 0.7145, 0.3725, 0.2399], ["O", 0.0494, 0.0177, 0.4003], ["Ti", 0.4961, 0.746, 0.7086], ["O", 0.8175, 0.0926, 0.7099], ["Zr", 0.7002, 0.4012, 0.4951], ["O", 0.5849, 0.397, 0.7056], ["O", 0.2824, 0.973, 0.6037], ["O", 0.3663, 0.3853, 0.3352], ["O", 0.5669, 0.8213, 0.6399], ["O", 0.4919, 0.1429, 0.3198], ["O", 0.4657, 0.2292, 0.6134], ["Ti", 0.3185, 0.4311, 0.6379], ["O", 0.1905, 0.3937, 0.5876], ["Ti", 0.6913, 0.8712, 0.4797], ["O", 0.2082, 0.8344, 0.6934], ["O", 0.6311, 0.8031, 0.5476], ["Zr", 0.0243, 0.0162, 0.3159], ["Ti", 0.7729, 0.2878, 0.2817], ["O", 0.8843, 0.0605, 0.3613], ["O", 0.1298, 0.8152, 0.8007], ["O", 0.1082, 0.1847, 0.4839], ["Ti", 0.8552, 0.1484, 0.6399], ["O", 0.5924, 0.5128, 0.7947], ["Ti", 0.2432, 0.7004, 0.3954], ["O", 0.9207, 0.5537, 0.3171], ["Ti", 0.5712, 0.3932, 0.6273], ["Zr", 0.3271, 0.2453, 0.4747], ["O", 0.8518, 0.7762, 0.7585], ["Zr", 0.1019, 0.1999, 0.5681], ["Zr", 0.384, 0.226, 0.3133], ["Zr", 0.9626, 0.4735, 0.7096], ["O", 0.1575, 0.8408, 0.3878], ["Ti", 0.9903, 0.1479, 0.4283], ["O", 0.8067, 0.8758, 0.6638], ["Zr", 0.8761, 0.6214, 0.5929], ["O", 0.5165, 0.3689, 0.4864], ["Ti", 0.2883, 0.1307, 0.6109], ["O", 0.6412, 0.8633, 0.3199], ["O", 0.4027, 0.8238, 0.3715], ["O", 0.6651, 0.6135, 0.2412], ["O", 0.9545, 0.2624, 0.8641], ["O", 0.8968, 0.3105, 0.6528], ["O", 0.0924, 0.5072, 0.5293], ["O", 0.8524, 0.4595, 0.4335], ["O", 0.5382, 0.6203, 0.3783], ["O", 0.6914, 0.1175, 0.8104], ["Ti", 0.0335, 0.7376, 0.338], ["O", 0.7301, 0.08, 0.5862], ["O", 0.4273, 0.8591, 0.7098], ["Ti", 0.624, 0.4504, 0.2567], ["Zr", 0.7088, 0.6022, 0.7316], ["O", 0.0464, 0.3759, 0.7563], ["O", 0.7297, 0.5995, 0.6432], ["O", 0.754, 0.7738, 0.4567], ["Zr", 0.2212, 0.5122, 0.7305], ["O", 0.2687, 0.7393, 0.5855], ["O", 0.5657, 0.2671, 0.8089], ["Ti", 0.8495, 0.7037, 0.4562], ["O", 0.591, 0.9788, 0.5035], ["Ti", 0.4993, 0.35, 0.7744], ["O", 0.9348, 0.2642, 0.4521], ["Ti", 0.1261, 0.9414, 0.4353], ["O", 0.5707, 0.8251, 0.4284], ["O", 0.27, 0.3782, 0.7142], ["O", 0.1176, 0.4872, 0.6609], ["O", 0.2049, 0.1144, 0.2999], ["O", 0.2974, 0.1052, 0.6871], ["Zr", 0.4056, 0.0132, 0.6815], ["O", 0.0123, 0.8489, 0.2989], ["O", 0.9577, 0.5293, 0.6248], ["O", 0.4344, 0.0333, 0.4261], ["O", 0.0271, 0.4334, 0.3825], ["O", 0.6992, 0.5237, 0.429], ["O", 0.0069, 0.7807, 0.6424], ["Ti", 0.7912, 0.4917, 0.3685], ["O", 0.3304, 0.2517, 0.7821], ["Ti", 0.7268, 0.026, 0.338], ["O", 0.9394, 0.3674, 0.2693], ["O", 0.8295, 0.0375, 0.4765], ["O", 0.9648, 0.0865, 0.6264], ["Zr", 0.9056, 0.2092, 0.7879], ["Ti", 0.5756, 0.9305, 0.5817], ["O", 0.1059, 0.0251, 0.5836], ["Ti", 0.4757, 0.9136, 0.4401], ["Ti", 0.1802, 0.6823, 0.52], ["O", 0.9442, 0.0471, 0.2523], ["O", 0.0361, 0.9604, 0.7064], ["O", 0.4292, 0.6652, 0.2854], ["Zr", 0.5186, 0.46, 0.4021], ["O", 0.2954, 0.2433, 0.5528], ["Ti", 0.9813, 0.4413, 0.4605], ["O", 0.4366, 0.8681, 0.8289], ["Ti", 0.4983, 0.7339, 0.3513], ["O", 0.0753, 0.7295, 0.5516], ["O", 0.6562, 0.2269, 0.4661], ["O", 0.7339, 0.3157, 0.3514], ["Ti", 0.0285, 0.4159, 0.5969], ["Zr", 0.1955, 0.1819, 0.7251], ["O", 0.1858, 0.4533, 0.2977], ["O", 0.4748, 0.467, 0.6121], ["Zr", 0.0225, 0.7848, 0.7291], ["O", 0.3223, 0.7869, 0.4706], ["Ti", 0.9666, 0.9207, 0.6253], ["O", 0.6993, 0.423, 0.58], ["O", 0.7359, 0.1235, 0.2791], ["O", 0.6354, 0.8473, 0.7536], ["O", 0.1118, 0.2604, 0.3794], ["O", 0.4432, 0.2552, 0.3953], ["O", 0.8547, 0.3644, 0.5221], ["Ti", 0.6582, 0.218, 0.7681], ["Ti", 0.0492, 0.4904, 0.3172], ["O", 0.8229, 0.3336, 0.7575], ["O", 0.8883, 0.5953, 0.7251], ["O", 0.1293, 0.6193, 0.748], ["O", 0.0002, 0.8319, 0.4772], ["O", 0.3352, 0.4002, 0.4361], ["O", 0.1022, 0.6208, 0.4466], ["O", 0.2161, 0.2303, 0.6424], ["O", 0.8968, 0.6859, 0.3849], ["O", 0.0282, 0.1392, 0.7589], ["O", 0.6326, 0.4571, 0.3326], ["Zr", 0.2993, 0.7969, 0.7722], ["O", 0.831, 0.597, 0.5137], ["Ti", 0.2522, 0.4111, 0.3716], ["Zr", 0.7773, 0.1731, 0.5042], ["O", 0.6349, 0.8267, 0.8842], ["Ti", 0.555, 0.1619, 0.3884], ["O", 0.1524, 0.6706, 0.3267], ["O", 0.8514, 0.7944, 0.5789], ["O", 0.3604, 0.5868, 0.6655], ["O", 0.2898, 0.5829, 0.3878], ["O", 0.6368, 0.0588, 0.3886], ["O", 0.4891, 0.9853, 0.6135], ["Zr", 0.6764, 0.7367, 0.6195], ["O", 0.5742, 0.1459, 0.7073], ["Zr", 0.8647, 0.9555, 0.7426], ["O", 0.3525, 0.994, 0.7683], ["O", 0.2564, 0.06, 0.4714], ["O", 0.3676, 0.6633, 0.7662], ["Ti", 0.1801, 0.8079, 0.616], ["H", 0.3467, 0.5909, 0.2817], ["H", 0.1571, 0.3875, 0.2707], ["H", 0.8901, 0.0825, 0.2486], ["H", 0.6233, 0.6534, 0.2587], ["H", 0.1726, 0.9016, 0.8129], ["H", 0.5578, 0.7524, 0.8946], ["H", 0.9292, 0.1995, 0.8921], ["H", 0.4125, 0.0443, 0.7959]]}, "structure_after_r2scan": {"lattice_angstrom": [[12.271, 0.0, 0.0], [-6.135, 10.627, 0.0], [0.0, 0.0, 24.472]], "sites_fractional": [["Mo", 0.1384, 0.631, 0.0525], ["Te", 0.8029, 0.2969, 0.9773], ["Te", 0.8046, 0.2948, 0.1258], ["Mo", 0.3036, 0.961, 0.0523], ["Te", 0.9702, 0.6296, 0.9794], ["Te", 0.9701, 0.6292, 0.1261], ["Mo", 0.1397, 0.1304, 0.0519], ["Te", 0.8043, 0.7949, 0.9775], ["Te", 0.8033, 0.7975, 0.1268], ["Mo", 0.3024, 0.46, 0.0524], ["Te", 0.9704, 0.1274, 0.9799], ["Te", 0.9693, 0.1296, 0.1234], ["Mo", 0.4685, 0.7967, 0.0513], ["Te", 0.1379, 0.4643, 0.9785], ["Te", 0.1361, 0.4618, 0.1255], ["Mo", 0.4667, 0.2943, 0.0522], ["Te", 0.1368, 0.9614, 0.979], ["Te", 0.1371, 0.9628, 0.1259], ["Mo", 0.6389, 0.6321, 0.0522], ["Te", 0.3033, 0.296, 0.9776], ["Te", 0.3021, 0.295, 0.1267], ["Mo", 0.8012, 0.9593, 0.0511], ["Te", 0.4687, 0.6275, 0.9797], ["Te", 0.4699, 0.6301, 0.1252], ["Mo", 0.6379, 0.1318, 0.0519], ["Te", 0.3023, 0.7957, 0.9777], ["Te", 0.3044, 0.7962, 0.1263], ["Mo", 0.8044, 0.4608, 0.0525], ["Te", 0.4692, 0.1292, 0.9785], ["Te", 0.47, 0.1291, 0.1258], ["Mo", 0.9684, 0.7961, 0.0528], ["Te", 0.6367, 0.4623, 0.9793], ["Te", 0.636, 0.4619, 0.1236], ["Mo", 0.9691, 0.2974, 0.051], ["Te", 0.6363, 0.9654, 0.9781], ["Te", 0.6364, 0.9628, 0.1249], ["O", 0.4677, 0.3305, 0.2477], ["O", 0.8327, 0.0179, 0.8164], ["O", 0.6019, 0.6693, 0.7017], ["Zr", 0.6294, 0.9263, 0.8294], ["O", 0.9644, 0.2544, 0.5677], ["O", 0.72, 0.3796, 0.2405], ["O", 0.0465, 0.0209, 0.403], ["Ti", 0.5024, 0.7559, 0.7119], ["O", 0.8238, 0.0996, 0.7118], ["Zr", 0.7063, 0.4089, 0.4973], ["O", 0.592, 0.4041, 0.7099], ["O", 0.2891, 0.9789, 0.6064], ["O", 0.3725, 0.393, 0.3368], ["O", 0.5711, 0.8276, 0.642], ["O", 0.4979, 0.1491, 0.3235], ["O", 0.4724, 0.2337, 0.6186], ["Ti", 0.3233, 0.4372, 0.6404], ["O", 0.1956, 0.3981, 0.5901], ["Ti", 0.6965, 0.8784, 0.4818], ["O", 0.2115, 0.8426, 0.6969], ["O", 0.6407, 0.8128, 0.5504], ["Zr", 0.0255, 0.0222, 0.3183], ["Ti", 0.7758, 0.2949, 0.2826], ["O", 0.8896, 0.0733, 0.3639], ["O", 0.1311, 0.8133, 0.805], ["O", 0.1121, 0.1917, 0.4865], ["Ti", 0.8612, 0.155, 0.6422], ["O", 0.5983, 0.5222, 0.7981], ["Ti", 0.2475, 0.7082, 0.3974], ["O", 0.9269, 0.5615, 0.3187], ["Ti", 0.577, 0.3984, 0.6313], ["Zr", 0.3358, 0.2548, 0.4759], ["O", 0.8573, 0.7847, 0.7617], ["Zr", 0.1077, 0.2057, 0.5702], ["Zr", 0.3884, 0.2306, 0.3157], ["Zr", 0.9679, 0.4806, 0.7123], ["O", 0.1615, 0.8461, 0.3902], ["Ti", 0.9956, 0.1572, 0.4303], ["O", 0.8126, 0.8817, 0.6668], ["Zr", 0.8793, 0.6279, 0.5959], ["O", 0.523, 0.3762, 0.4891], ["Ti", 0.2938, 0.1365, 0.6132], ["O", 0.646, 0.8718, 0.3249], ["O", 0.407, 0.8339, 0.3747], ["O", 0.656, 0.6125, 0.2379], ["O", 0.9729, 0.2781, 0.863], ["O", 0.9036, 0.318, 0.6551], ["O", 0.0977, 0.5154, 0.5321], ["O", 0.8588, 0.4661, 0.4351], ["O", 0.5438, 0.6285, 0.3813], ["O", 0.7012, 0.1239, 0.8142], ["Ti", 0.0374, 0.7438, 0.3394], ["O", 0.7358, 0.0874, 0.5888], ["O", 0.428, 0.864, 0.7115], ["Ti", 0.6247, 0.454, 0.2539], ["Zr", 0.7148, 0.6105, 0.7353], ["O", 0.0509, 0.3831, 0.7557], ["O", 0.7341, 0.6062, 0.647], ["O", 0.7606, 0.7824, 0.4581], ["Zr", 0.2268, 0.5207, 0.7317], ["O", 0.2732, 0.7461, 0.5891], ["O", 0.5744, 0.2764, 0.8134], ["Ti", 0.8555, 0.7108, 0.4585], ["O", 0.5967, 0.9867, 0.5065], ["Ti", 0.508, 0.3585, 0.7786], ["O", 0.9397, 0.2727, 0.4545], ["Ti", 0.1282, 0.9477, 0.4362], ["O", 0.5704, 0.8282, 0.4327], ["O", 0.2714, 0.3832, 0.7157], ["O", 0.124, 0.4976, 0.6618], ["O", 0.2084, 0.118, 0.3075], ["O", 0.2998, 0.1087, 0.6897], ["Zr", 0.4126, 0.0215, 0.6852], ["O", 0.0138, 0.8543, 0.3018], ["O", 0.9595, 0.5348, 0.6279], ["O", 0.4419, 0.0434, 0.4307], ["O", 0.0388, 0.4447, 0.3855], ["O", 0.7049, 0.5292, 0.4303], ["O", 0.0104, 0.7865, 0.6461], ["Ti", 0.7948, 0.4987, 0.3691], ["O", 0.3387, 0.2622, 0.7831], ["Ti", 0.7319, 0.0357, 0.3393], ["O", 0.9431, 0.3718, 0.2731], ["O", 0.8341, 0.0449, 0.4785], ["O", 0.9697, 0.0922, 0.6283], ["Zr", 0.9118, 0.2177, 0.7901], ["Ti", 0.5806, 0.9378, 0.5844], ["O", 0.111, 0.0304, 0.5867], ["Ti", 0.4789, 0.9208, 0.4439], ["Ti", 0.1849, 0.6906, 0.5231], ["O", 0.9546, 0.0618, 0.2552], ["O", 0.0412, 0.9673, 0.709], ["O", 0.4334, 0.673, 0.289], ["Zr", 0.5263, 0.4687, 0.4025], ["O", 0.3009, 0.2457, 0.5545], ["Ti", 0.9869, 0.4499, 0.4627], ["O", 0.4462, 0.8762, 0.8307], ["Ti", 0.5017, 0.7412, 0.355], ["O", 0.0795, 0.7364, 0.5553], ["O", 0.664, 0.236, 0.4681], ["O", 0.7395, 0.3239, 0.3532], ["Ti", 0.0318, 0.4224, 0.5994], ["Zr", 0.2013, 0.188, 0.7275], ["O", 0.1929, 0.4619, 0.2997], ["O", 0.481, 0.4716, 0.6164], ["Zr", 0.0279, 0.7928, 0.7332], ["O", 0.3267, 0.796, 0.4743], ["Ti", 0.9718, 0.9262, 0.6285], ["O", 0.7034, 0.431, 0.5825], ["O", 0.7347, 0.1296, 0.2806], ["O", 0.6393, 0.8628, 0.7557], ["O", 0.1196, 0.2698, 0.3828], ["O", 0.4495, 0.2647, 0.3975], ["O", 0.8607, 0.3726, 0.5254], ["Ti", 0.6644, 0.2229, 0.7734], ["Ti", 0.0548, 0.4962, 0.3191], ["O", 0.8276, 0.3395, 0.76], ["O", 0.8949, 0.604, 0.7288], ["O", 0.1358, 0.6265, 0.7497], ["O", 0.0062, 0.8379, 0.48], ["O", 0.3431, 0.4094, 0.4378], ["O", 0.1085, 0.6293, 0.4497], ["O", 0.2222, 0.2354, 0.6445], ["O", 0.9025, 0.6915, 0.3875], ["O", 0.0334, 0.1462, 0.7607], ["O", 0.6399, 0.4671, 0.3321], ["Zr", 0.305, 0.8047, 0.7761], ["O", 0.8362, 0.604, 0.5161], ["Ti", 0.2603, 0.4208, 0.3734], ["Zr", 0.7846, 0.181, 0.5073], ["O", 0.6342, 0.7962, 0.8753], ["Ti", 0.5632, 0.1686, 0.3912], ["O", 0.1581, 0.6768, 0.3294], ["O", 0.8562, 0.8, 0.5818], ["O", 0.3664, 0.5927, 0.6677], ["O", 0.3005, 0.5944, 0.3901], ["O", 0.6431, 0.066, 0.3918], ["O", 0.4962, 0.9941, 0.6169], ["Zr", 0.6814, 0.7432, 0.6227], ["O", 0.5799, 0.1524, 0.7121], ["Zr", 0.871, 0.9636, 0.7458], ["O", 0.3577, 0.0003, 0.7718], ["O", 0.2591, 0.0685, 0.4704], ["O", 0.3738, 0.6705, 0.7681], ["Ti", 0.1847, 0.8144, 0.6197], ["H", 0.3503, 0.6004, 0.2833], ["H", 0.1708, 0.4013, 0.2706], ["H", 0.9085, 0.1029, 0.2447], ["H", 0.6041, 0.647, 0.2501], ["H", 0.1527, 0.882, 0.83], ["H", 0.5725, 0.7078, 0.8761], ["H", 0.9635, 0.2272, 0.8948], ["H", 0.416, 0.0479, 0.8006]]}, "definitions": "The barrier for holes is the channel's valence edge less the insulator's, and that for electrons is the insulator's conduction edge less the channel's. By our own rule, the glass's valence edge passes over one filled level for every 20 anions, which in oxides usually puts it 0.2 to 0.7 eV under the highest, and with nitrogen can put it further. Its conduction edge passes over up to as many empty levels that are spread over fewer than ten atoms.", "run_times": ["r²SCAN and HSE06 on the channel in our DFT code, 2 runs (3 to 12 atoms): 17 to 235 s each on 16 vCPUs (AMD EPYC, Intel Xeon).", "melt, quench and vibrations of the glass with PET-MAD, 6 runs (105 atoms): 2,243 to 2,755 s each on 4 vCPUs (AMD EPYC).", "r²SCAN relaxation of the glass in our DFT code, 6 runs (105 atoms): 144 to 437 s each on 16 vCPUs (AMD EPYC, Intel Xeon).", "levels of the glass in our DFT code, once with HSE06 and twice with dielectric-dependent PBE0, 6 runs (105 atoms): 324 to 544 s each on 16 vCPUs (AMD EPYC, Intel Xeon).", "melt and quench of the film with PET-MAD, 16 runs (153 atoms): 1,922 to 3,632 s each on 4 vCPUs (AMD EPYC, Intel Xeon).", "relaxation of the sheet on the film with PET-MAD and D3, 16 runs (189 atoms): 472 to 1,123 s each on 4 vCPUs (AMD EPYC).", "r²SCAN+rVV10 relaxation of the stack in our DFT code, 16 runs (189 atoms): 152 to 613 s each on 16 vCPUs (AMD EPYC, Intel Xeon)."]}